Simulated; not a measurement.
{"step": "Si(CH3)3(OC(CH3)(CHC(CH3)(O)))* → Si(CH3)2(OC(CH3)(CHC(CH3)(O)))* + CH3*", "face": "Cu(111)", "about": "Part of a network of reactions for the thermal atomic layer deposition of Cu on itself. The slab was cut from the crystal at rev-vdW-DF2's lattice (a = 3.608 Å), and is 6.2 Å thick, with its lowest 50% of atoms held. In rev-vdW-DF2's tests of this slab with Cl, CO and an adatom, a finer k-mesh than the energies' moved an energy of adsorption by up to 0.02 eV (1.4%), a wider cell (where the site was the same) by 0.03 eV (2.2%), and more held layers by 0.04 eV (3.0%), where the percentages are of those energies' mean size.", "method": "Plane-wave PAW DFT in our DFT code. rev-vdW-DF2 made the structures and vibrations, from starts that learned potentials proposed, and r²SCAN+rVV10, optB88-vdW and RPBE are single points on those structures. optB88-vdW is close kin to rev-vdW-DF2, so their agreement shows little, and RPBE has no dispersion, so it binds large fragments too weakly. A star marks what is adsorbed. Each fragment is alone in its cell on a clean face, where a film that grows is crowded and rough. Energies are electronic, with no zero-point energy unless they say so. The slab is Cu100, with its lowest 50 atoms held, in a cell of 1.41 nm² by 25 Å, with a dipole correction. Its k-mesh is 2×2 shifted for structures and 3×3 shifted for energies, which are extrapolated from a Gaussian smearing of 0.2 eV. Each energy had a search for lower electronic states. rev-vdW-DF2's also tested for a magnet, and the other methods have spin only where it found one. Wavenumbers are with the slab held still, so by the reduced mass the stretch of a bond to one of its atoms is too low, by up to about half where that atom is much the lighter. Reactants and products are each at their lowest found, and apart, from runs that aren't among those timed here. For a metal complex that any cycle doses, a whole silane, H2, O2, O3 and N2O, that is only among the forms in which it lands from the gas. Free molecules and solids were relaxed in rev-vdW-DF2 too, in cells and meshes of their own, and each method has one cutoff for them and the slab. Atoms count as bonded within 1.22 times the sum of their covalent radii plus 0.1 Å, and hollows of different stacking aren't told apart.", "search": "The learned potential PET-MAD began 18 scans and 40 guesses with the bonds half made, and refined the lowest, which it also tried at 24 other places. Another learned potential climbed from 32 copies of the lowest tops. DFT tried 3 of the lowest paths, and a lower one may exist. Moves between sites and conformers are taken to be faster than the step. One calculator jumped between all these structures, which is the likely cause of any warning on its trajectory's energy.", "known_errors": ["Against 15 barriers of small molecules on Ru, Rh, Ir and NiAl, derived from measurements (three are those of functionals that match molecular beams, one of them RPBE), the mean absolute error was 0.41 eV (46% of the mean size) in rev-vdW-DF2, 0.50 (55%) in r²SCAN+rVV10, 0.35 (39%) in optB88-vdW and 0.16 (18%) in RPBE. On average rev-vdW-DF2 put the 7 from the gas 0.56 eV (77%) too low, the 5 splittings on the surface 0.29 eV (31%) too low and the 3 recombinations 0.28 eV (22%) too high. In rev-vdW-DF2, 29 differences between them of over 0.2 eV (0.87 on average) were 58% off, and 86% had the right sign. So rev-vdW-DF2 missed our pass mark (0.2 eV and 25%, with differences under 50% off and 85% right in sign). RPBE met it. Trends between faces are barely tested. No measured case had a halogen, a precursor or a large ligand, or was on Mo or a silicide.", "A random 162 steps were searched again on PET-MAD alone, about three times as hard and from another seed. In rev-vdW-DF2 its top was over 0.1 eV lower (about 14% of a typical barrier) in 24, and that much higher in 11. Only 10 of the lower ones were converged saddles that lead to the products, and those were at most 0.5 eV lower.", "As a test of the program alone, VASP made r²SCAN+rVV10 single points on the same structures for 1099 steps of smaller fragments without spin. Its barriers differed from our DFT code's by a mean 0.004 eV (0.6% of their mean size), and by at most 0.03."], "outcome": "The top is a saddle that was converged on DFT's forces, with a negative curvature along its mode. DFT relaxations from its two sides gave the structures before and after it. Those could stop at 0.05 eV/Å, so either may be a shelf and no true minimum.", "top_above_the_reactants_eV": {"rev-vdW-DF2": 1.76, "r²SCAN+rVV10": 1.75, "optB88-vdW": 1.84, "RPBE": 2.37, "range": "0.62 eV, 32% of their mean size (0.09 eV without RPBE)"}, "top_above_the_free_molecule_eV": {"rev-vdW-DF2": 0.72, "r²SCAN+rVV10": 0.38, "optB88-vdW": 0.59, "RPBE": 2.84, "range": "2.46 eV, 217% of their mean size (0.34 eV without RPBE)", "signs": "agree"}, "reaction_energy_eV": {"rev-vdW-DF2": 0.6, "r²SCAN+rVV10": 0.3, "optB88-vdW": 0.75, "RPBE": 1.2, "range": "0.90 eV, 126% of their mean size (0.45 eV without RPBE)", "signs": "agree"}, "rates": {"about": "By transition-state theory, at kT/h over the highest in free energy of the top and the two sides, with no tunnelling, diffusion or count of equivalent paths. Where two fragments meet, a constant is per site, and is to be multiplied by both coverages. The adsorbate's atoms vibrate harmonically on a rigid slab, with imaginary modes and those under 50 cm⁻¹ raised to that, which understates the entropy of what is loosely bound.", "°C": [200, 300, 400], "forward": {"rev-vdW-DF2_zero_point_change_to_the_top_eV": -0.07, "rev-vdW-DF2_prefactor_over_the_top_at_300_°C_per_s": "8.1e+11", "log10_rate_constant_per_s": {"rev-vdW-DF2": [-6.1, -3.0, -0.7], "r²SCAN+rVV10": [-6.0, -2.9, -0.6], "optB88-vdW": [-7.0, -3.7, -1.3], "RPBE": [-12.6, -8.3, -5.3], "range": [6.6, 5.4, 4.7], "range_without_RPBE": [1.0, 0.8, 0.7]}}, "backward": {"rev-vdW-DF2_zero_point_change_to_the_top_eV": 0.0, "rev-vdW-DF2_prefactor_over_the_top_at_300_°C_per_s": "3.5e+12", "log10_rate_constant_per_s": {"rev-vdW-DF2": [0.2, 2.3, 3.8], "r²SCAN+rVV10": [-2.9, -0.2, 1.7], "optB88-vdW": [0.9, 2.9, 4.3], "RPBE": [0.1, 2.3, 3.8], "range": [3.8, 3.1, 2.6], "range_without_RPBE": [3.8, 3.1, 2.6]}}, "from_the_gas": {"about": "Of an ideal gas that is trapped at every collision, and then either leaves or takes this step, on 15 sites a nm².", "collisions_per_site_and_s_at_10_Pa": [6200.0, 5600.0, 5200.0], "log10_chance_per_collision": {"rev-vdW-DF2": [-14.4, -13.1, -12.1], "r²SCAN+rVV10": [-10.8, -10.1, -9.5], "optB88-vdW": [-13.1, -11.9, -11.1], "RPBE": [-37.0, -31.7, -27.9], "range": [26.2, 21.6, 18.4], "range_without_RPBE": [3.6, 3.0, 2.6]}}}, "in_rev-vdW-DF2": {"apart": {"Si(CH3)3(OC(CH3)(CHC(CH3)(O)))*": "O to 1 Cu", "CH3*": "C to 3 Cu", "Si(CH3)2(OC(CH3)(CHC(CH3)(O)))*": "O to 1 Cu; Si to 2 Cu"}, "along_the_path": {"before": {"eV_against_the_top_on_the_structures_mesh": -1.62, "parting_Si15–C24_Å": 1.86, "bonded": "O to 1 Cu"}, "top": {"eV_against_the_top_on_the_structures_mesh": 0.0, "parting_Si15–C24_Å": 2.54, "bonded": "Si to 1 Cu; C to 1 Cu"}, "after": {"eV_against_the_top_on_the_structures_mesh": -0.97, "parting_Si15–C24_Å": 5.14, "bonded": "O to 1 Cu; Si to 2 Cu; C to 3 Cu"}}, "at_the_top": {"bonds_to_the_slab_Å": {"Si15–Cu(s)": [2.65], "C24–Cu(s)": [2.08]}, "own_bonds_Å": {"C1–C5": 1.49, "C5–O6": 1.31, "C5–C7": 1.4, "C7–C9": 1.39, "C9–C10": 1.49, "C9–O14": 1.31, "O6–Si15": 1.89, "O14–Si15": 1.78, "Si15–C16": 1.9, "Si15–C20": 1.92}, "bader_charge_e": -0.02, "bader_charges_e": {"C1": 0.0, "C5": 0.68, "O6": -1.27, "C7": -0.03, "C9": 0.67, "C10": 0.01, "O14": -1.31, "Si15": 2.59, "C16": -0.67, "C20": -0.65, "C24": -0.35}, "work_function_eV": {"clean": 5.04, "with_it": 3.86}, "d_band_centre_of_the_bonded_atoms_when_clean_eV": -2.45, "largest_move_of_a_slab_atom_Å": 0.54, "wavenumbers_cm-1": "162i 29 36 43 56 64 85 101 110 116 120 142 169 171 191 208 218 234 267 289 311 320 342 369 424 464 492 564 608 615 643 650 657 678 735 743 788 795 824 930 943 985 995 1003 1010 1157 1194 1212 1244 1289 1310 1333 1340 1343 1373 1386 1391 1394 1402 1405 1410 1415 1422 1475 1528 2650 2824 2845 2880 2938 2940 2942 2965 2983 3008 3019 3024 3033 3048 3053 3125", "structure_Å": "C1 0.00 0.00 3.26; H2 0.30 -0.42 2.28; H3 -0.81 -0.61 3.69; H4 0.90 -0.06 3.90; C5 -0.39 1.42 3.10; O6 0.51 2.19 2.54; C7 -1.66 1.89 3.48; H8 -2.39 1.18 3.84; C9 -2.03 3.23 3.33; C10 -3.42 3.71 3.53; H11 -3.43 4.57 4.21; H12 -3.80 4.07 2.56; H13 -4.08 2.92 3.90; O14 -1.18 4.15 2.96; Si15 0.60 4.05 2.90; C16 1.16 3.67 4.67; H17 1.71 4.52 5.11; H18 0.27 3.50 5.30; H19 1.79 2.78 4.75; C20 0.71 5.96 2.89; H21 1.73 6.33 2.71; H22 0.02 6.42 2.16; H23 0.38 6.29 3.90; C24 3.02 3.71 2.21; H25 2.98 2.70 2.66; H26 4.08 3.81 1.87; H27 2.99 4.47 3.00; Cu(s) 1.80 3.96 0.54"}}, "notes": ["Si(CH3)3(OC(CH3)(CHC(CH3)(O)))* is taken as it lands from the gas, with no full bond from its Si to the slab. A form with one may be much lower, and may be the one in which it lands on another face.", "Whatever has over nine atoms other than H is in a wider cell than the rest. Each energy is taken against its own cell's clean slab.", "In RPBE the reactant lies above the free molecule at this structure, so that method's rates here mean little."], "run_times": ["a search for a fragment's poses with the learned potential PET-MAD (127 atoms): 1,909 s on 16 vCPUs (Intel Xeon).", "a search for a step's saddles with the learned potential PET-MAD (127 atoms): 3,656 s on 16 vCPUs (Intel Xeon).", "rev-vdW-DF2 search for a saddle and its ends in our DFT code, with the learned potential PET-MAD choosing the steps, 2 runs (127 atoms): 2,553 to 4,735 s each on 16 vCPUs (AMD EPYC, Intel Xeon).", "rev-vdW-DF2 relaxation of a slab in our DFT code (100 atoms): 52 s on 16 vCPUs (AMD EPYC).", "rev-vdW-DF2 single point on a slab in our DFT code, with a search for lower electronic states, 3 runs (100 to 127 atoms): 39 to 1,817 s each on 16 vCPUs (AMD EPYC, Intel Xeon).", "r²SCAN+rVV10 single point on a slab in our DFT code, with a search for lower electronic states, 2 runs (100 to 127 atoms): 264 to 410 s each on 16 vCPUs (AMD EPYC).", "optB88-vdW single point on a slab in our DFT code, with a search for lower electronic states, 2 runs (100 to 127 atoms): 194 to 313 s each on 16 vCPUs (Intel Xeon).", "RPBE single point on a slab in our DFT code, with a search for lower electronic states, 2 runs (100 to 127 atoms): 118 to 121 s each on 16 vCPUs (AMD EPYC, Intel Xeon).", "searches for saddles and their ends with a learned potential, and not DFT (127 atoms): 34 s on one shared H100.", "rev-vdW-DF2 force constants of an adsorbate by finite differences in our DFT code, 5 runs (127 atoms): 764 to 1,822 s each on 16 vCPUs (AMD EPYC, Intel Xeon)."]}